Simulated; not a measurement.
{"series": "Short-range repulsion between Zn and another atom", "what_changes": "the other atom's element", "about": "These values are gathered from the members' own records, and the series may have further members that aren't given here. A pair of members is compared in the methods that have both. The methods disagree on it if two put it in opposite orders, each by more than any stated margin, and it's otherwise too close to tell if one is within that margin. Signs are counted likewise. A percentage is null where the mean size is within the margin. Agreement between methods doesn't show that they're right.", "quantities": [{"quantity": "the closest approach at 10 eV, in Å", "methods_and_checks": [{"for": ["H", "He", "Li", "Be", "B", "C", "N", "O", "F", "Ne", "Na", "Mg", "Al", "Si", "P", "S", "Cl", "Ar", "K", "Ca", "Sc", "Ti", "V", "Cr", "Mn", "Co", "Ni", "Zn", "Ga", "Ge", "As", "Se", "Br", "Kr", "Sr", "Y", "Zr", "Nb", "Mo", "Ru", "Rh", "Pd", "Ag", "Cd", "In", "Sn", "Sb", "Te", "I", "Xe", "Cs", "Ba", "La", "Lu", "Hf", "Ta", "W", "Re", "Os", "Ir", "Pt", "Au", "Hg", "Tl", "Pb", "Bi"], "about": "All-electron calculations in PySCF, spin-unrestricted, with scalar relativity (spin-free X2C), Gaussian nuclei, density fitting and no spin–orbit coupling. The basis is Dyall's uncontracted all-electron triple-zeta one, to which we added even-tempered diffuse functions, and d and f functions in its gaps. It has no counterpoise correction. Of the functionals, r²SCAN is the main one, and only ωB97M-V has a term for dispersion. At each distance r²SCAN searched the spins and the numbers of filled σ, π, δ and φ orbitals, in the like double-zeta basis, with real orbitals and the symmetry C2v. It moved one electron at a time, tried the neighbouring distances' configurations and orbitals, and tried opposite spins on the two atoms. The other methods ranked up to twelve of its configurations within 2 eV of its lowest, in that basis. Its own lowest few and each of theirs were then run in the triple-zeta basis, where each method gives its lowest. They all start from r²SCAN's orbitals, so they can miss a state that it puts higher or lacks, as where Hartree–Fock would part the two spins further, or slide into another of the same symmetry. No solution's stability was tested, so one may be a saddle point, and too high. For each free atom, up to eight within 2 eV were run in every method. A d-block atom was also run from every high-spin filling of its s and d orbitals, and of their hybrids. Under about 100 eV, Hartree–Fock then made a like search of its own for the pair, and gives the lower of its two results. MP2 and CCSD(T) weren't run on that search's states. The turning point of a head-on collision with that energy in the centre-of-mass frame, by interpolating each method's energies. MP2 and CCSD(T) freeze the inner shells of heavy pairs. Hartree–Fock has no correlation, so it's also tallied apart. Pairs of noble gases missed our check against 26 curves of 14 pairs, which were fitted to the scattering of fast beams between 1954 and 1974, and mostly come from one review (Leonas, Sov. Phys. Usp. 15, 266 (1973)). At the middles of those curves, from 0.4 to 78 eV, r²SCAN's closest approach is off by a mean 5.4% (the mark was 5%, the signed mean is +3.7% and the worst 13%), CCSD(T)'s by 5.4% and the ZBL formula's by 9.7%. In its changes between pairs, of a mean 0.61 Å, r²SCAN is off by 21% (the mark was a third), with the right sign in 219 of the 222 over 0.1 Å. Other pairs are unchecked."}, {"for": ["Tc"], "about": "All-electron calculations in PySCF, spin-unrestricted, with scalar relativity (spin-free X2C), Gaussian nuclei, density fitting and no spin–orbit coupling. The basis is Dyall's uncontracted all-electron triple-zeta one, to which we added even-tempered diffuse functions, and d and f functions in its gaps. It has no counterpoise correction. Of the functionals, r²SCAN is the main one, and only ωB97M-V has a term for dispersion. At each distance r²SCAN searched the spins and the numbers of filled σ, π, δ and φ orbitals, in the like double-zeta basis, with real orbitals and the symmetry C2v. It moved one electron at a time, tried the neighbouring distances' configurations and orbitals, and tried opposite spins on the two atoms. The other methods ranked up to twelve of its configurations within 2 eV of its lowest, in that basis. Its own lowest few and each of theirs were then run in the triple-zeta basis, where each method gives its lowest. They all start from r²SCAN's orbitals, so they can miss a state that it puts higher or lacks, as where Hartree–Fock would part the two spins further, or slide into another of the same symmetry. No solution's stability was tested, so one may be a saddle point, and too high. For each free atom, up to eight within 2 eV were run in every method. A d-block atom was also run from every high-spin filling of its s and d orbitals, and of their hybrids. Under about 100 eV, Hartree–Fock then made a like search of its own for the pair, and gives the lower of its two results. MP2 and CCSD(T) weren't run on that search's states. Since r²SCAN doesn't keep Tc's d⁵s², every method, with MP2 and CCSD(T), was also run under about 15 eV from the free atoms' Hartree–Fock orbitals, with Tc in that state and any spins opposed, and gives its lowest result. The turning point of a head-on collision with that energy in the centre-of-mass frame, by interpolating each method's energies. MP2 and CCSD(T) freeze the inner shells of heavy pairs. Hartree–Fock has no correlation, so it's also tallied apart. Pairs of noble gases missed our check against 26 curves of 14 pairs, which were fitted to the scattering of fast beams between 1954 and 1974, and mostly come from one review (Leonas, Sov. Phys. Usp. 15, 266 (1973)). At the middles of those curves, from 0.4 to 78 eV, r²SCAN's closest approach is off by a mean 5.4% (the mark was 5%, the signed mean is +3.7% and the worst 13%), CCSD(T)'s by 5.4% and the ZBL formula's by 9.7%. In its changes between pairs, of a mean 0.61 Å, r²SCAN is off by 21% (the mark was a third), with the right sign in 219 of the 222 over 0.1 Å. Other pairs are unchecked."}], "members": [{"member": "H", "r²SCAN": 0.84, "LDA": 0.838, "PBE0": 0.846, "ωB97M-V": 0.845, "Hartree–Fock": 0.858, "MP2": 0.846, "CCSD(T)": 0.847}, {"member": "He", "r²SCAN": 1.052, "LDA": 1.039, "PBE0": 1.056, "ωB97M-V": 1.057, "Hartree–Fock": 1.068, "MP2": 1.054, "CCSD(T)": 1.056}, {"member": "Li", "r²SCAN": 1.182, "LDA": 1.168, "PBE0": 1.19, "ωB97M-V": 1.19, "Hartree–Fock": 1.214, "MP2": 1.196, "CCSD(T)": 1.192}, {"member": "Be", "r²SCAN": 1.246, "LDA": 1.238, "PBE0": 1.26, "ωB97M-V": 1.273, "Hartree–Fock": 1.286, "MP2": 1.263, "CCSD(T)": 1.276}, {"member": "B", "r²SCAN": 1.206, "LDA": 1.196, "PBE0": 1.219, "ωB97M-V": 1.229, "Hartree–Fock": 1.25, "MP2": 1.218, "CCSD(T)": 1.232}, {"member": "C", "r²SCAN": 1.194, "LDA": 1.175, "PBE0": 1.203, "ωB97M-V": 1.209, "Hartree–Fock": 1.249, "MP2": 1.203, "CCSD(T)": 1.212}, {"member": "N", "r²SCAN": 1.205, "LDA": 1.182, "PBE0": 1.213, "ωB97M-V": 1.217, "Hartree–Fock": 1.279, "MP2": 1.209, "CCSD(T)": 1.221}, {"member": "O", "r²SCAN": 1.164, "LDA": 1.143, "PBE0": 1.173, "ωB97M-V": 1.174, "Hartree–Fock": 1.228, "MP2": 1.159, "CCSD(T)": 1.175}, {"member": "F", "r²SCAN": 1.185, "LDA": 1.17, "PBE0": 1.19, "ωB97M-V": 1.192, "Hartree–Fock": 1.211, "MP2": 1.184, "CCSD(T)": 1.192}, {"member": "Ne", "r²SCAN": 1.33, "LDA": 1.316, "PBE0": 1.334, "ωB97M-V": 1.336, "Hartree–Fock": 1.34, "MP2": 1.335, "CCSD(T)": 1.335}, {"member": "Na", "r²SCAN": 1.421, "LDA": 1.408, "PBE0": 1.43, "ωB97M-V": 1.432, "Hartree–Fock": 1.447, "MP2": 1.432, "CCSD(T)": 1.43}, {"member": "Mg", "r²SCAN": 1.485, "LDA": 1.479, "PBE0": 1.5, "ωB97M-V": 1.514, "Hartree–Fock": 1.515, "MP2": 1.501, "CCSD(T)": 1.509}, {"member": "Al", "r²SCAN": 1.456, "LDA": 1.447, "PBE0": 1.471, "ωB97M-V": 1.478, "Hartree–Fock": 1.491, "MP2": 1.466, "CCSD(T)": 1.478}, {"member": "Si", "r²SCAN": 1.425, "LDA": 1.409, "PBE0": 1.436, "ωB97M-V": 1.44, "Hartree–Fock": 1.479, "MP2": 1.431, "CCSD(T)": 1.44}, {"member": "P", "r²SCAN": 1.423, "LDA": 1.402, "PBE0": 1.432, "ωB97M-V": 1.432, "Hartree–Fock": 1.491, "MP2": 1.431, "CCSD(T)": 1.439}, {"member": "S", "r²SCAN": 1.379, "LDA": 1.36, "PBE0": 1.387, "ωB97M-V": 1.388, "Hartree–Fock": 1.435, "MP2": 1.377, "CCSD(T)": 1.39}, {"member": "Cl", "r²SCAN": 1.398, "LDA": 1.384, "PBE0": 1.405, "ωB97M-V": 1.408, "Hartree–Fock": 1.431, "MP2": 1.398, "CCSD(T)": 1.409}, {"member": "Ar", "r²SCAN": 1.535, "LDA": 1.513, "PBE0": 1.543, "ωB97M-V": 1.546, "Hartree–Fock": 1.575, "MP2": 1.538, "CCSD(T)": 1.546}, {"member": "K", "r²SCAN": 1.584, "LDA": 1.563, "PBE0": 1.6, "ωB97M-V": 1.604, "Hartree–Fock": 1.655, "MP2": 1.606, "CCSD(T)": 1.612}, {"member": "Ca", "r²SCAN": 1.575, "LDA": 1.562, "PBE0": 1.606, "ωB97M-V": 1.623, "Hartree–Fock": 1.678, "MP2": 1.633, "CCSD(T)": 1.643}, {"member": "Sc", "r²SCAN": 1.534, "LDA": 1.51, "PBE0": 1.556, "ωB97M-V": 1.569, "Hartree–Fock": 1.626, "MP2": 1.566, "CCSD(T)": 1.576}, {"member": "Ti", "r²SCAN": 1.518, "LDA": 1.488, "PBE0": 1.534, "ωB97M-V": 1.551, "Hartree–Fock": 1.612, "MP2": 1.542, "CCSD(T)": 1.556}, {"member": "V", "r²SCAN": 1.509, "LDA": 1.479, "PBE0": 1.525, "ωB97M-V": 1.531, "Hartree–Fock": 1.597, "MP2": 1.509, "CCSD(T)": 1.532}, {"member": "Cr", "r²SCAN": 1.524, "LDA": 1.501, "PBE0": 1.537, "ωB97M-V": 1.538, "Hartree–Fock": 1.579, "MP2": 1.535, "CCSD(T)": 1.535}, {"member": "Mn", "r²SCAN": 1.52, "LDA": 1.488, "PBE0": 1.543, "ωB97M-V": 1.558, "Hartree–Fock": 1.61, "MP2": 1.563, "CCSD(T)": 1.565}, {"member": "Co", "r²SCAN": 1.464, "LDA": 1.435, "PBE0": 1.485, "ωB97M-V": 1.495, "Hartree–Fock": 1.57, "MP2": 1.482, "CCSD(T)": 1.495}, {"member": "Ni", "r²SCAN": 1.445, "LDA": 1.415, "PBE0": 1.461, "ωB97M-V": 1.466, "Hartree–Fock": 1.549, "MP2": 1.422, "CCSD(T)": 1.458}, {"member": "Zn", "r²SCAN": 1.522, "LDA": 1.507, "PBE0": 1.535, "ωB97M-V": 1.541, "Hartree–Fock": 1.557, "MP2": 1.528, "CCSD(T)": 1.534}, {"member": "Ga", "r²SCAN": 1.51, "LDA": 1.494, "PBE0": 1.523, "ωB97M-V": 1.529, "Hartree–Fock": 1.543, "MP2": 1.516, "CCSD(T)": 1.521}, {"member": "Ge", "r²SCAN": 1.49, "LDA": 1.475, "PBE0": 1.502, "ωB97M-V": 1.509, "Hartree–Fock": 1.54, "MP2": 1.498, "CCSD(T)": 1.503}, {"member": "As", "r²SCAN": 1.501, "LDA": 1.479, "PBE0": 1.511, "ωB97M-V": 1.514, "Hartree–Fock": 1.564, "MP2": 1.505, "CCSD(T)": 1.513}, {"member": "Se", "r²SCAN": 1.469, "LDA": 1.45, "PBE0": 1.477, "ωB97M-V": 1.481, "Hartree–Fock": 1.52, "MP2": 1.472, "CCSD(T)": 1.482}, {"member": "Br", "r²SCAN": 1.497, "LDA": 1.483, "PBE0": 1.503, "ωB97M-V": 1.508, "Hartree–Fock": 1.526, "MP2": 1.498, "CCSD(T)": 1.507}, {"member": "Kr", "r²SCAN": 1.636, "LDA": 1.613, "PBE0": 1.642, "ωB97M-V": 1.645, "Hartree–Fock": 1.676, "MP2": 1.636, "CCSD(T)": 1.644}, {"member": "Sr", "r²SCAN": 1.686, "LDA": 1.678, "PBE0": 1.711, "ωB97M-V": 1.73, "Hartree–Fock": 1.774, "MP2": 1.731, "CCSD(T)": 1.74}, {"member": "Y", "r²SCAN": 1.643, "LDA": 1.621, "PBE0": 1.658, "ωB97M-V": 1.671, "Hartree–Fock": 1.712, "MP2": 1.659, "CCSD(T)": 1.673}, {"member": "Zr", "r²SCAN": 1.623, "LDA": 1.596, "PBE0": 1.633, "ωB97M-V": 1.647, "Hartree–Fock": 1.693, "MP2": 1.629, "CCSD(T)": 1.648}, {"member": "Nb", "r²SCAN": 1.612, "LDA": 1.586, "PBE0": 1.623, "ωB97M-V": 1.627, "Hartree–Fock": 1.683, "MP2": 1.618, "CCSD(T)": 1.625}, {"member": "Mo", "r²SCAN": 1.63, "LDA": 1.596, "PBE0": 1.64, "ωB97M-V": 1.641, "Hartree–Fock": 1.7, "MP2": 1.642, "CCSD(T)": 1.643}, {"member": "Tc", "r²SCAN": 1.585, "LDA": 1.558, "PBE0": 1.595, "ωB97M-V": 1.604, "Hartree–Fock": 1.684, "MP2": 1.593, "CCSD(T)": 1.609}, {"member": "Ru", "r²SCAN": 1.566, "LDA": 1.54, "PBE0": 1.578, "ωB97M-V": 1.579, "Hartree–Fock": 1.649, "MP2": 1.563, "CCSD(T)": 1.578}, {"member": "Rh", "r²SCAN": 1.552, "LDA": 1.522, "PBE0": 1.562, "ωB97M-V": 1.562, "Hartree–Fock": 1.629, "MP2": 1.545, "CCSD(T)": 1.56}, {"member": "Pd", "r²SCAN": 1.547, "LDA": 1.533, "PBE0": 1.56, "ωB97M-V": 1.568, "Hartree–Fock": 1.592, "MP2": 1.547, "CCSD(T)": 1.555}, {"member": "Ag", "r²SCAN": 1.589, "LDA": 1.574, "PBE0": 1.601, "ωB97M-V": 1.606, "Hartree–Fock": 1.629, "MP2": 1.591, "CCSD(T)": 1.599}, {"member": "Cd", "r²SCAN": 1.651, "LDA": 1.634, "PBE0": 1.662, "ωB97M-V": 1.668, "Hartree–Fock": 1.69, "MP2": 1.652, "CCSD(T)": 1.661}, {"member": "In", "r²SCAN": 1.641, "LDA": 1.623, "PBE0": 1.652, "ωB97M-V": 1.657, "Hartree–Fock": 1.677, "MP2": 1.642, "CCSD(T)": 1.651}, {"member": "Sn", "r²SCAN": 1.622, "LDA": 1.605, "PBE0": 1.633, "ωB97M-V": 1.639, "Hartree–Fock": 1.669, "MP2": 1.624, "CCSD(T)": 1.632}, {"member": "Sb", "r²SCAN": 1.632, "LDA": 1.608, "PBE0": 1.64, "ωB97M-V": 1.644, "Hartree–Fock": 1.691, "MP2": 1.633, "CCSD(T)": 1.641}, {"member": "Te", "r²SCAN": 1.601, "LDA": 1.579, "PBE0": 1.607, "ωB97M-V": 1.612, "Hartree–Fock": 1.649, "MP2": 1.594, "CCSD(T)": 1.606}, {"member": "I", "r²SCAN": 1.628, "LDA": 1.612, "PBE0": 1.634, "ωB97M-V": 1.64, "Hartree–Fock": 1.66, "MP2": 1.622, "CCSD(T)": 1.635}, {"member": "Xe", "r²SCAN": 1.76, "LDA": 1.734, "PBE0": 1.767, "ωB97M-V": 1.77, "Hartree–Fock": 1.808, "MP2": 1.763, "CCSD(T)": 1.771}, {"member": "Cs", "r²SCAN": 1.781, "LDA": 1.76, "PBE0": 1.795, "ωB97M-V": 1.8, "Hartree–Fock": 1.861, "MP2": 1.798, "CCSD(T)": 1.807}, {"member": "Ba", "r²SCAN": 1.745, "LDA": 1.737, "PBE0": 1.77, "ωB97M-V": 1.786, "Hartree–Fock": 1.841, "MP2": 1.781, "CCSD(T)": 1.794}, {"member": "La", "r²SCAN": 1.711, "LDA": 1.687, "PBE0": 1.727, "ωB97M-V": 1.733, "Hartree–Fock": 1.805, "MP2": 1.726, "CCSD(T)": 1.744}, {"member": "Lu", "r²SCAN": 1.649, "LDA": 1.632, "PBE0": 1.667, "ωB97M-V": 1.679, "Hartree–Fock": 1.713, "MP2": 1.657, "CCSD(T)": 1.675}, {"member": "Hf", "r²SCAN": 1.64, "LDA": 1.623, "PBE0": 1.659, "ωB97M-V": 1.671, "Hartree–Fock": 1.711, "MP2": 1.652, "CCSD(T)": 1.667}, {"member": "Ta", "r²SCAN": 1.63, "LDA": 1.611, "PBE0": 1.646, "ωB97M-V": 1.665, "Hartree–Fock": 1.701, "MP2": 1.64, "CCSD(T)": 1.659}, {"member": "W", "r²SCAN": 1.644, "LDA": 1.614, "PBE0": 1.656, "ωB97M-V": 1.659, "Hartree–Fock": 1.709, "MP2": 1.646, "CCSD(T)": 1.655}, {"member": "Re", "r²SCAN": 1.632, "LDA": 1.609, "PBE0": 1.651, "ωB97M-V": 1.668, "Hartree–Fock": 1.725, "MP2": 1.672, "CCSD(T)": 1.672}, {"member": "Os", "r²SCAN": 1.608, "LDA": 1.584, "PBE0": 1.622, "ωB97M-V": 1.634, "Hartree–Fock": 1.681, "MP2": 1.619, "CCSD(T)": 1.632}, {"member": "Ir", "r²SCAN": 1.595, "LDA": 1.565, "PBE0": 1.603, "ωB97M-V": 1.609, "Hartree–Fock": 1.664, "MP2": 1.591, "CCSD(T)": 1.607}, {"member": "Pt", "r²SCAN": 1.577, "LDA": 1.557, "PBE0": 1.587, "ωB97M-V": 1.593, "Hartree–Fock": 1.635, "MP2": 1.57, "CCSD(T)": 1.584}, {"member": "Au", "r²SCAN": 1.61, "LDA": 1.597, "PBE0": 1.622, "ωB97M-V": 1.629, "Hartree–Fock": 1.652, "MP2": 1.611, "CCSD(T)": 1.621}, {"member": "Hg", "r²SCAN": 1.688, "LDA": 1.671, "PBE0": 1.698, "ωB97M-V": 1.703, "Hartree–Fock": 1.729, "MP2": 1.688, "CCSD(T)": 1.698}, {"member": "Tl", "r²SCAN": 1.684, "LDA": 1.666, "PBE0": 1.694, "ωB97M-V": 1.7, "Hartree–Fock": 1.726, "MP2": 1.686, "CCSD(T)": 1.694}, {"member": "Pb", "r²SCAN": 1.671, "LDA": 1.653, "PBE0": 1.68, "ωB97M-V": 1.687, "Hartree–Fock": 1.715, "MP2": 1.672, "CCSD(T)": 1.68}, {"member": "Bi", "r²SCAN": 1.686, "LDA": 1.659, "PBE0": 1.692, "ωB97M-V": 1.696, "Hartree–Fock": 1.743, "MP2": 1.683, "CCSD(T)": 1.693}], "agreement": {"margin": 0.005, "all methods but Hartree–Fock": {"on_each_member's_sign": {"agree": 67, "disagree": 0}, "on_each_pair's_order": {"agree": 2061, "disagree": 58, "too_close_to_tell": 92}}, "all methods": {"on_each_member's_sign": {"agree": 67, "disagree": 0}, "on_each_pair's_order": {"agree": 2002, "disagree": 114, "too_close_to_tell": 95}}, "LDA against r²SCAN": {"on_each_member's_sign": {"agree": 67, "disagree": 0}, "on_each_pair's_order": {"agree": 2122, "disagree": 5, "too_close_to_tell": 84}, "mean_difference": -0.0196, "mean_absolute_difference_as_percent_of_the_mean_size": 1.3, "mean_absolute_difference_in_changes_between_members_as_percent_of_their_mean_size": 4.2}, "PBE0 against r²SCAN": {"on_each_member's_sign": {"agree": 67, "disagree": 0}, "on_each_pair's_order": {"agree": 2137, "disagree": 2, "too_close_to_tell": 72}, "mean_difference": 0.0121, "mean_absolute_difference_as_percent_of_the_mean_size": 0.8, "mean_absolute_difference_in_changes_between_members_as_percent_of_their_mean_size": 3.1}, "ωB97M-V against r²SCAN": {"on_each_member's_sign": {"agree": 67, "disagree": 0}, "on_each_pair's_order": {"agree": 2114, "disagree": 16, "too_close_to_tell": 81}, "mean_difference": 0.0187, "mean_absolute_difference_as_percent_of_the_mean_size": 1.2, "mean_absolute_difference_in_changes_between_members_as_percent_of_their_mean_size": 5.7}, "MP2 against r²SCAN": {"on_each_member's_sign": {"agree": 67, "disagree": 0}, "on_each_pair's_order": {"agree": 2093, "disagree": 30, "too_close_to_tell": 88}, "mean_difference": 0.00819, "mean_absolute_difference_as_percent_of_the_mean_size": 0.7, "mean_absolute_difference_in_changes_between_members_as_percent_of_their_mean_size": 7.3}, "CCSD(T) against r²SCAN": {"on_each_member's_sign": {"agree": 67, "disagree": 0}, "on_each_pair's_order": {"agree": 2099, "disagree": 26, "too_close_to_tell": 86}, "mean_difference": 0.0182, "mean_absolute_difference_as_percent_of_the_mean_size": 1.2, "mean_absolute_difference_in_changes_between_members_as_percent_of_their_mean_size": 7.1}, "Hartree–Fock against r²SCAN": {"on_each_member's_sign": {"agree": 67, "disagree": 0}, "on_each_pair's_order": {"agree": 2048, "disagree": 73, "too_close_to_tell": 90}, "mean_difference": 0.0583, "mean_absolute_difference_as_percent_of_the_mean_size": 3.8, "mean_absolute_difference_in_changes_between_members_as_percent_of_their_mean_size": 14.7}}}, {"quantity": "the closest approach at 100 eV, in Å", "methods_and_checks": [{"for": ["H", "He", "Li", "Be", "B", "C", "N", "O", "F", "Ne", "Na", "Mg", "Al", "Si", "P", "S", "Cl", "Ar", "K", "Ca", "Sc", "Ti", "V", "Cr", "Mn", "Co", "Ni", "Zn", "Ga", "Ge", "As", "Se", "Br", "Kr", "Sr", "Y", "Zr", "Nb", "Mo", "Ru", "Rh", "Pd", "Ag", "Cd", "In", "Sn", "Sb", "Te", "I", "Xe", "Cs", "Ba", "La", "Lu", "Hf", "Ta", "W", "Re", "Os", "Ir", "Pt", "Au", "Hg", "Tl", "Pb", "Bi"], "about": "All-electron calculations in PySCF, spin-unrestricted, with scalar relativity (spin-free X2C), Gaussian nuclei, density fitting and no spin–orbit coupling. The basis is Dyall's uncontracted all-electron triple-zeta one, to which we added even-tempered diffuse functions, and d and f functions in its gaps. It has no counterpoise correction. Of the functionals, r²SCAN is the main one, and only ωB97M-V has a term for dispersion. At each distance r²SCAN searched the spins and the numbers of filled σ, π, δ and φ orbitals, in the like double-zeta basis, with real orbitals and the symmetry C2v. It moved one electron at a time, tried the neighbouring distances' configurations and orbitals, and tried opposite spins on the two atoms. The other methods ranked up to twelve of its configurations within 2 eV of its lowest, in that basis. Its own lowest few and each of theirs were then run in the triple-zeta basis, where each method gives its lowest. They all start from r²SCAN's orbitals, so they can miss a state that it puts higher or lacks, as where Hartree–Fock would part the two spins further, or slide into another of the same symmetry. No solution's stability was tested, so one may be a saddle point, and too high. For each free atom, up to eight within 2 eV were run in every method. A d-block atom was also run from every high-spin filling of its s and d orbitals, and of their hybrids. Under about 100 eV, Hartree–Fock then made a like search of its own for the pair, and gives the lower of its two results. MP2 and CCSD(T) weren't run on that search's states. The turning point of a head-on collision with that energy in the centre-of-mass frame, by interpolating each method's energies. MP2 and CCSD(T) freeze the inner shells of heavy pairs. Hartree–Fock has no correlation, so it's also tallied apart. Pairs of noble gases missed our check against 26 curves of 14 pairs, which were fitted to the scattering of fast beams between 1954 and 1974, and mostly come from one review (Leonas, Sov. Phys. Usp. 15, 266 (1973)). At the middles of those curves, from 0.4 to 78 eV, r²SCAN's closest approach is off by a mean 5.4% (the mark was 5%, the signed mean is +3.7% and the worst 13%), CCSD(T)'s by 5.4% and the ZBL formula's by 9.7%. In its changes between pairs, of a mean 0.61 Å, r²SCAN is off by 21% (the mark was a third), with the right sign in 219 of the 222 over 0.1 Å. Other pairs are unchecked."}, {"for": ["Tc"], "about": "All-electron calculations in PySCF, spin-unrestricted, with scalar relativity (spin-free X2C), Gaussian nuclei, density fitting and no spin–orbit coupling. The basis is Dyall's uncontracted all-electron triple-zeta one, to which we added even-tempered diffuse functions, and d and f functions in its gaps. It has no counterpoise correction. Of the functionals, r²SCAN is the main one, and only ωB97M-V has a term for dispersion. At each distance r²SCAN searched the spins and the numbers of filled σ, π, δ and φ orbitals, in the like double-zeta basis, with real orbitals and the symmetry C2v. It moved one electron at a time, tried the neighbouring distances' configurations and orbitals, and tried opposite spins on the two atoms. The other methods ranked up to twelve of its configurations within 2 eV of its lowest, in that basis. Its own lowest few and each of theirs were then run in the triple-zeta basis, where each method gives its lowest. They all start from r²SCAN's orbitals, so they can miss a state that it puts higher or lacks, as where Hartree–Fock would part the two spins further, or slide into another of the same symmetry. No solution's stability was tested, so one may be a saddle point, and too high. For each free atom, up to eight within 2 eV were run in every method. A d-block atom was also run from every high-spin filling of its s and d orbitals, and of their hybrids. Under about 100 eV, Hartree–Fock then made a like search of its own for the pair, and gives the lower of its two results. MP2 and CCSD(T) weren't run on that search's states. Since r²SCAN doesn't keep Tc's d⁵s², every method, with MP2 and CCSD(T), was also run under about 15 eV from the free atoms' Hartree–Fock orbitals, with Tc in that state and any spins opposed, and gives its lowest result. The turning point of a head-on collision with that energy in the centre-of-mass frame, by interpolating each method's energies. MP2 and CCSD(T) freeze the inner shells of heavy pairs. Hartree–Fock has no correlation, so it's also tallied apart. Pairs of noble gases missed our check against 26 curves of 14 pairs, which were fitted to the scattering of fast beams between 1954 and 1974, and mostly come from one review (Leonas, Sov. Phys. Usp. 15, 266 (1973)). At the middles of those curves, from 0.4 to 78 eV, r²SCAN's closest approach is off by a mean 5.4% (the mark was 5%, the signed mean is +3.7% and the worst 13%), CCSD(T)'s by 5.4% and the ZBL formula's by 9.7%. In its changes between pairs, of a mean 0.61 Å, r²SCAN is off by 21% (the mark was a third), with the right sign in 219 of the 222 over 0.1 Å. Other pairs are unchecked."}], "members": [{"member": "H", "r²SCAN": 0.428, "LDA": 0.428, "PBE0": 0.428, "ωB97M-V": 0.428, "Hartree–Fock": 0.427, "MP2": 0.429, "CCSD(T)": 0.428}, {"member": "He", "r²SCAN": 0.555, "LDA": 0.553, "PBE0": 0.555, "ωB97M-V": 0.555, "Hartree–Fock": 0.555, "MP2": 0.556, "CCSD(T)": 0.555}, {"member": "Li", "r²SCAN": 0.636, "LDA": 0.633, "PBE0": 0.636, "ωB97M-V": 0.637, "Hartree–Fock": 0.638, "MP2": 0.637, "CCSD(T)": 0.637}, {"member": "Be", "r²SCAN": 0.68, "LDA": 0.678, "PBE0": 0.681, "ωB97M-V": 0.682, "Hartree–Fock": 0.683, "MP2": 0.682, "CCSD(T)": 0.682}, {"member": "B", "r²SCAN": 0.704, "LDA": 0.702, "PBE0": 0.705, "ωB97M-V": 0.706, "Hartree–Fock": 0.705, "MP2": 0.705, "CCSD(T)": 0.705}, {"member": "C", "r²SCAN": 0.725, "LDA": 0.722, "PBE0": 0.725, "ωB97M-V": 0.726, "Hartree–Fock": 0.728, "MP2": 0.726, "CCSD(T)": 0.726}, {"member": "N", "r²SCAN": 0.748, "LDA": 0.744, "PBE0": 0.749, "ωB97M-V": 0.749, "Hartree–Fock": 0.753, "MP2": 0.749, "CCSD(T)": 0.75}, {"member": "O", "r²SCAN": 0.768, "LDA": 0.763, "PBE0": 0.769, "ωB97M-V": 0.769, "Hartree–Fock": 0.774, "MP2": 0.768, "CCSD(T)": 0.769}, {"member": "F", "r²SCAN": 0.806, "LDA": 0.801, "PBE0": 0.806, "ωB97M-V": 0.808, "Hartree–Fock": 0.811, "MP2": 0.808, "CCSD(T)": 0.808}, {"member": "Ne", "r²SCAN": 0.852, "LDA": 0.847, "PBE0": 0.852, "ωB97M-V": 0.853, "Hartree–Fock": 0.855, "MP2": 0.853, "CCSD(T)": 0.853}, {"member": "Na", "r²SCAN": 0.872, "LDA": 0.868, "PBE0": 0.873, "ωB97M-V": 0.873, "Hartree–Fock": 0.876, "MP2": 0.874, "CCSD(T)": 0.873}, {"member": "Mg", "r²SCAN": 0.885, "LDA": 0.882, "PBE0": 0.886, "ωB97M-V": 0.887, "Hartree–Fock": 0.887, "MP2": 0.887, "CCSD(T)": 0.887}, {"member": "Al", "r²SCAN": 0.89, "LDA": 0.887, "PBE0": 0.891, "ωB97M-V": 0.892, "Hartree–Fock": 0.892, "MP2": 0.89, "CCSD(T)": 0.891}, {"member": "Si", "r²SCAN": 0.894, "LDA": 0.891, "PBE0": 0.895, "ωB97M-V": 0.895, "Hartree–Fock": 0.897, "MP2": 0.895, "CCSD(T)": 0.895}, {"member": "P", "r²SCAN": 0.898, "LDA": 0.895, "PBE0": 0.899, "ωB97M-V": 0.899, "Hartree–Fock": 0.902, "MP2": 0.899, "CCSD(T)": 0.899}, {"member": "S", "r²SCAN": 0.901, "LDA": 0.897, "PBE0": 0.902, "ωB97M-V": 0.903, "Hartree–Fock": 0.906, "MP2": 0.901, "CCSD(T)": 0.902}, {"member": "Cl", "r²SCAN": 0.919, "LDA": 0.915, "PBE0": 0.92, "ωB97M-V": 0.921, "Hartree–Fock": 0.924, "MP2": 0.919, "CCSD(T)": 0.92}, {"member": "Ar", "r²SCAN": 0.947, "LDA": 0.943, "PBE0": 0.948, "ωB97M-V": 0.949, "Hartree–Fock": 0.953, "MP2": 0.948, "CCSD(T)": 0.949}, {"member": "K", "r²SCAN": 0.96, "LDA": 0.956, "PBE0": 0.962, "ωB97M-V": 0.963, "Hartree–Fock": 0.969, "MP2": 0.963, "CCSD(T)": 0.964}, {"member": "Ca", "r²SCAN": 0.965, "LDA": 0.962, "PBE0": 0.967, "ωB97M-V": 0.969, "Hartree–Fock": 0.976, "MP2": 0.969, "CCSD(T)": 0.971}, {"member": "Sc", "r²SCAN": 0.964, "LDA": 0.961, "PBE0": 0.966, "ωB97M-V": 0.968, "Hartree–Fock": 0.975, "MP2": 0.967, "CCSD(T)": 0.969}, {"member": "Ti", "r²SCAN": 0.964, "LDA": 0.959, "PBE0": 0.965, "ωB97M-V": 0.967, "Hartree–Fock": 0.974, "MP2": 0.965, "CCSD(T)": 0.968}, {"member": "V", "r²SCAN": 0.967, "LDA": 0.962, "PBE0": 0.968, "ωB97M-V": 0.969, "Hartree–Fock": 0.978, "MP2": 0.967, "CCSD(T)": 0.97}, {"member": "Cr", "r²SCAN": 0.972, "LDA": 0.966, "PBE0": 0.973, "ωB97M-V": 0.973, "Hartree–Fock": 0.985, "MP2": 0.971, "CCSD(T)": 0.974}, {"member": "Mn", "r²SCAN": 0.973, "LDA": 0.966, "PBE0": 0.975, "ωB97M-V": 0.976, "Hartree–Fock": 0.991, "MP2": 0.971, "CCSD(T)": 0.978}, {"member": "Co", "r²SCAN": 0.974, "LDA": 0.968, "PBE0": 0.976, "ωB97M-V": 0.977, "Hartree–Fock": 0.988, "MP2": 0.975, "CCSD(T)": 0.978}, {"member": "Ni", "r²SCAN": 0.979, "LDA": 0.976, "PBE0": 0.981, "ωB97M-V": 0.982, "Hartree–Fock": 0.988, "MP2": 0.982, "CCSD(T)": 0.982}, {"member": "Zn", "r²SCAN": 1.003, "LDA": 1.001, "PBE0": 1.005, "ωB97M-V": 1.007, "Hartree–Fock": 1.007, "MP2": 1.005, "CCSD(T)": 1.005}, {"member": "Ga", "r²SCAN": 1.002, "LDA": 1.0, "PBE0": 1.004, "ωB97M-V": 1.005, "Hartree–Fock": 1.005, "MP2": 1.002, "CCSD(T)": 1.003}, {"member": "Ge", "r²SCAN": 1.003, "LDA": 1.0, "PBE0": 1.004, "ωB97M-V": 1.005, "Hartree–Fock": 1.006, "MP2": 1.003, "CCSD(T)": 1.003}, {"member": "As", "r²SCAN": 1.004, "LDA": 1.001, "PBE0": 1.006, "ωB97M-V": 1.006, "Hartree–Fock": 1.008, "MP2": 1.004, "CCSD(T)": 1.004}, {"member": "Se", "r²SCAN": 1.004, "LDA": 1.0, "PBE0": 1.005, "ωB97M-V": 1.006, "Hartree–Fock": 1.008, "MP2": 1.005, "CCSD(T)": 1.006}, {"member": "Br", "r²SCAN": 1.018, "LDA": 1.014, "PBE0": 1.019, "ωB97M-V": 1.02, "Hartree–Fock": 1.021, "MP2": 1.018, "CCSD(T)": 1.019}, {"member": "Kr", "r²SCAN": 1.041, "LDA": 1.037, "PBE0": 1.041, "ωB97M-V": 1.042, "Hartree–Fock": 1.044, "MP2": 1.04, "CCSD(T)": 1.041}, {"member": "Sr", "r²SCAN": 1.056, "LDA": 1.053, "PBE0": 1.058, "ωB97M-V": 1.06, "Hartree–Fock": 1.063, "MP2": 1.057, "CCSD(T)": 1.059}, {"member": "Y", "r²SCAN": 1.057, "LDA": 1.054, "PBE0": 1.058, "ωB97M-V": 1.06, "Hartree–Fock": 1.063, "MP2": 1.057, "CCSD(T)": 1.059}, {"member": "Zr", "r²SCAN": 1.057, "LDA": 1.053, "PBE0": 1.058, "ωB97M-V": 1.059, "Hartree–Fock": 1.064, "MP2": 1.056, "CCSD(T)": 1.059}, {"member": "Nb", "r²SCAN": 1.06, "LDA": 1.055, "PBE0": 1.061, "ωB97M-V": 1.061, "Hartree–Fock": 1.067, "MP2": 1.059, "CCSD(T)": 1.061}, {"member": "Mo", "r²SCAN": 1.065, "LDA": 1.059, "PBE0": 1.066, "ωB97M-V": 1.066, "Hartree–Fock": 1.075, "MP2": 1.065, "CCSD(T)": 1.067}, {"member": "Tc", "r²SCAN": 1.063, "LDA": 1.057, "PBE0": 1.064, "ωB97M-V": 1.065, "Hartree–Fock": 1.076, "MP2": 1.063, "CCSD(T)": 1.066}, {"member": "Ru", "r²SCAN": 1.063, "LDA": 1.057, "PBE0": 1.064, "ωB97M-V": 1.064, "Hartree–Fock": 1.074, "MP2": 1.061, "CCSD(T)": 1.065}, {"member": "Rh", "r²SCAN": 1.069, "LDA": 1.064, "PBE0": 1.07, "ωB97M-V": 1.071, "Hartree–Fock": 1.078, "MP2": 1.067, "CCSD(T)": 1.07}, {"member": "Pd", "r²SCAN": 1.083, "LDA": 1.079, "PBE0": 1.085, "ωB97M-V": 1.087, "Hartree–Fock": 1.09, "MP2": 1.083, "CCSD(T)": 1.084}, {"member": "Ag", "r²SCAN": 1.1, "LDA": 1.096, "PBE0": 1.102, "ωB97M-V": 1.103, "Hartree–Fock": 1.108, "MP2": 1.101, "CCSD(T)": 1.103}, {"member": "Cd", "r²SCAN": 1.112, "LDA": 1.108, "PBE0": 1.113, "ωB97M-V": 1.115, "Hartree–Fock": 1.118, "MP2": 1.113, "CCSD(T)": 1.115}, {"member": "In", "r²SCAN": 1.111, "LDA": 1.108, "PBE0": 1.112, "ωB97M-V": 1.114, "Hartree–Fock": 1.116, "MP2": 1.111, "CCSD(T)": 1.113}, {"member": "Sn", "r²SCAN": 1.111, "LDA": 1.107, "PBE0": 1.112, "ωB97M-V": 1.113, "Hartree–Fock": 1.116, "MP2": 1.111, "CCSD(T)": 1.112}, {"member": "Sb", "r²SCAN": 1.11, "LDA": 1.105, "PBE0": 1.111, "ωB97M-V": 1.112, "Hartree–Fock": 1.116, "MP2": 1.11, "CCSD(T)": 1.111}, {"member": "Te", "r²SCAN": 1.105, "LDA": 1.101, "PBE0": 1.106, "ωB97M-V": 1.108, "Hartree–Fock": 1.112, "MP2": 1.104, "CCSD(T)": 1.106}, {"member": "I", "r²SCAN": 1.114, "LDA": 1.11, "PBE0": 1.115, "ωB97M-V": 1.117, "Hartree–Fock": 1.12, "MP2": 1.113, "CCSD(T)": 1.115}, {"member": "Xe", "r²SCAN": 1.131, "LDA": 1.126, "PBE0": 1.131, "ωB97M-V": 1.133, "Hartree–Fock": 1.137, "MP2": 1.133, "CCSD(T)": 1.134}, {"member": "Cs", "r²SCAN": 1.133, "LDA": 1.129, "PBE0": 1.135, "ωB97M-V": 1.136, "Hartree–Fock": 1.143, "MP2": 1.136, "CCSD(T)": 1.137}, {"member": "Ba", "r²SCAN": 1.129, "LDA": 1.125, "PBE0": 1.131, "ωB97M-V": 1.133, "Hartree–Fock": 1.14, "MP2": 1.133, "CCSD(T)": 1.135}, {"member": "La", "r²SCAN": 1.121, "LDA": 1.116, "PBE0": 1.124, "ωB97M-V": 1.125, "Hartree–Fock": 1.135, "MP2": 1.125, "CCSD(T)": 1.127}, {"member": "Lu", "r²SCAN": 1.094, "LDA": 1.091, "PBE0": 1.096, "ωB97M-V": 1.097, "Hartree–Fock": 1.1, "MP2": 1.092, "CCSD(T)": 1.095}, {"member": "Hf", "r²SCAN": 1.095, "LDA": 1.092, "PBE0": 1.097, "ωB97M-V": 1.099, "Hartree–Fock": 1.101, "MP2": 1.094, "CCSD(T)": 1.097}, {"member": "Ta", "r²SCAN": 1.097, "LDA": 1.093, "PBE0": 1.098, "ωB97M-V": 1.1, "Hartree–Fock": 1.103, "MP2": 1.095, "CCSD(T)": 1.098}, {"member": "W", "r²SCAN": 1.103, "LDA": 1.097, "PBE0": 1.104, "ωB97M-V": 1.104, "Hartree–Fock": 1.112, "MP2": 1.1, "CCSD(T)": 1.102}, {"member": "Re", "r²SCAN": 1.105, "LDA": 1.1, "PBE0": 1.107, "ωB97M-V": 1.108, "Hartree–Fock": 1.117, "MP2": 1.109, "CCSD(T)": 1.111}, {"member": "Os", "r²SCAN": 1.104, "LDA": 1.099, "PBE0": 1.105, "ωB97M-V": 1.107, "Hartree–Fock": 1.115, "MP2": 1.106, "CCSD(T)": 1.108}, {"member": "Ir", "r²SCAN": 1.109, "LDA": 1.103, "PBE0": 1.11, "ωB97M-V": 1.111, "Hartree–Fock": 1.118, "MP2": 1.11, "CCSD(T)": 1.112}, {"member": "Pt", "r²SCAN": 1.119, "LDA": 1.114, "PBE0": 1.121, "ωB97M-V": 1.122, "Hartree–Fock": 1.128, "MP2": 1.12, "CCSD(T)": 1.122}, {"member": "Au", "r²SCAN": 1.137, "LDA": 1.133, "PBE0": 1.139, "ωB97M-V": 1.14, "Hartree–Fock": 1.146, "MP2": 1.139, "CCSD(T)": 1.141}, {"member": "Hg", "r²SCAN": 1.155, "LDA": 1.151, "PBE0": 1.156, "ωB97M-V": 1.158, "Hartree–Fock": 1.161, "MP2": 1.156, "CCSD(T)": 1.158}, {"member": "Tl", "r²SCAN": 1.157, "LDA": 1.153, "PBE0": 1.158, "ωB97M-V": 1.16, "Hartree–Fock": 1.162, "MP2": 1.157, "CCSD(T)": 1.159}, {"member": "Pb", "r²SCAN": 1.159, "LDA": 1.155, "PBE0": 1.16, "ωB97M-V": 1.161, "Hartree–Fock": 1.165, "MP2": 1.159, "CCSD(T)": 1.16}, {"member": "Bi", "r²SCAN": 1.16, "LDA": 1.155, "PBE0": 1.161, "ωB97M-V": 1.162, "Hartree–Fock": 1.167, "MP2": 1.16, "CCSD(T)": 1.161}], "agreement": {"margin": 0.005, "all methods but Hartree–Fock": {"on_each_member's_sign": {"agree": 67, "disagree": 0}, "on_each_pair's_order": {"agree": 2096, "disagree": 0, "too_close_to_tell": 115}}, "all methods": {"on_each_member's_sign": {"agree": 67, "disagree": 0}, "on_each_pair's_order": {"agree": 2087, "disagree": 0, "too_close_to_tell": 124}}, "LDA against r²SCAN": {"on_each_member's_sign": {"agree": 67, "disagree": 0}, "on_each_pair's_order": {"agree": 2108, "disagree": 0, "too_close_to_tell": 103}, "mean_difference": -0.00401, "mean_absolute_difference_as_percent_of_the_mean_size": 0.4, "mean_absolute_difference_in_changes_between_members_as_percent_of_their_mean_size": 0.8}, "PBE0 against r²SCAN": {"on_each_member's_sign": {"agree": 67, "disagree": 0}, "on_each_pair's_order": {"agree": 2121, "disagree": 0, "too_close_to_tell": 90}, "mean_difference": 0.00119, "mean_absolute_difference_as_percent_of_the_mean_size": 0.1, "mean_absolute_difference_in_changes_between_members_as_percent_of_their_mean_size": 0.4}, "ωB97M-V against r²SCAN": {"on_each_member's_sign": {"agree": 67, "disagree": 0}, "on_each_pair's_order": {"agree": 2111, "disagree": 0, "too_close_to_tell": 100}, "mean_difference": 0.00228, "mean_absolute_difference_as_percent_of_the_mean_size": 0.2, "mean_absolute_difference_in_changes_between_members_as_percent_of_their_mean_size": 0.7}, "MP2 against r²SCAN": {"on_each_member's_sign": {"agree": 67, "disagree": 0}, "on_each_pair's_order": {"agree": 2105, "disagree": 0, "too_close_to_tell": 106}, "mean_difference": 0.000642, "mean_absolute_difference_as_percent_of_the_mean_size": 0.1, "mean_absolute_difference_in_changes_between_members_as_percent_of_their_mean_size": 1.1}, "CCSD(T) against r²SCAN": {"on_each_member's_sign": {"agree": 67, "disagree": 0}, "on_each_pair's_order": {"agree": 2109, "disagree": 0, "too_close_to_tell": 102}, "mean_difference": 0.0021, "mean_absolute_difference_as_percent_of_the_mean_size": 0.2, "mean_absolute_difference_in_changes_between_members_as_percent_of_their_mean_size": 1.1}, "Hartree–Fock against r²SCAN": {"on_each_member's_sign": {"agree": 67, "disagree": 0}, "on_each_pair's_order": {"agree": 2103, "disagree": 0, "too_close_to_tell": 108}, "mean_difference": 0.00672, "mean_absolute_difference_as_percent_of_the_mean_size": 0.7, "mean_absolute_difference_in_changes_between_members_as_percent_of_their_mean_size": 2.6}}}, {"quantity": "the closest approach at 100 eV less the ZBL formula's, in % of that", "methods_and_checks": [{"for": ["H", "He", "Li", "Be", "B", "C", "N", "O", "F", "Ne", "Na", "Mg", "Al", "Si", "P", "S", "Cl", "Ar", "K", "Ca", "Sc", "Ti", "V", "Cr", "Mn", "Co", "Ni", "Zn", "Ga", "Ge", "As", "Se", "Br", "Kr", "Sr", "Y", "Zr", "Nb", "Mo", "Ru", "Rh", "Pd", "Ag", "Cd", "In", "Sn", "Sb", "Te", "I", "Xe", "Cs", "Ba", "La", "Lu", "Hf", "Ta", "W", "Re", "Os", "Ir", "Pt", "Au", "Hg", "Tl", "Pb", "Bi"], "about": "All-electron calculations in PySCF, spin-unrestricted, with scalar relativity (spin-free X2C), Gaussian nuclei, density fitting and no spin–orbit coupling. The basis is Dyall's uncontracted all-electron triple-zeta one, to which we added even-tempered diffuse functions, and d and f functions in its gaps. It has no counterpoise correction. Of the functionals, r²SCAN is the main one, and only ωB97M-V has a term for dispersion. At each distance r²SCAN searched the spins and the numbers of filled σ, π, δ and φ orbitals, in the like double-zeta basis, with real orbitals and the symmetry C2v. It moved one electron at a time, tried the neighbouring distances' configurations and orbitals, and tried opposite spins on the two atoms. The other methods ranked up to twelve of its configurations within 2 eV of its lowest, in that basis. Its own lowest few and each of theirs were then run in the triple-zeta basis, where each method gives its lowest. They all start from r²SCAN's orbitals, so they can miss a state that it puts higher or lacks, as where Hartree–Fock would part the two spins further, or slide into another of the same symmetry. No solution's stability was tested, so one may be a saddle point, and too high. For each free atom, up to eight within 2 eV were run in every method. A d-block atom was also run from every high-spin filling of its s and d orbitals, and of their hybrids. Under about 100 eV, Hartree–Fock then made a like search of its own for the pair, and gives the lower of its two results. MP2 and CCSD(T) weren't run on that search's states. The turning point of a head-on collision with that energy in the centre-of-mass frame, by interpolating each method's energies. MP2 and CCSD(T) freeze the inner shells of heavy pairs. Hartree–Fock has no correlation, so it's also tallied apart. Pairs of noble gases missed our check against 26 curves of 14 pairs, which were fitted to the scattering of fast beams between 1954 and 1974, and mostly come from one review (Leonas, Sov. Phys. Usp. 15, 266 (1973)). At the middles of those curves, from 0.4 to 78 eV, r²SCAN's closest approach is off by a mean 5.4% (the mark was 5%, the signed mean is +3.7% and the worst 13%), CCSD(T)'s by 5.4% and the ZBL formula's by 9.7%. In its changes between pairs, of a mean 0.61 Å, r²SCAN is off by 21% (the mark was a third), with the right sign in 219 of the 222 over 0.1 Å. Other pairs are unchecked."}, {"for": ["Tc"], "about": "All-electron calculations in PySCF, spin-unrestricted, with scalar relativity (spin-free X2C), Gaussian nuclei, density fitting and no spin–orbit coupling. The basis is Dyall's uncontracted all-electron triple-zeta one, to which we added even-tempered diffuse functions, and d and f functions in its gaps. It has no counterpoise correction. Of the functionals, r²SCAN is the main one, and only ωB97M-V has a term for dispersion. At each distance r²SCAN searched the spins and the numbers of filled σ, π, δ and φ orbitals, in the like double-zeta basis, with real orbitals and the symmetry C2v. It moved one electron at a time, tried the neighbouring distances' configurations and orbitals, and tried opposite spins on the two atoms. The other methods ranked up to twelve of its configurations within 2 eV of its lowest, in that basis. Its own lowest few and each of theirs were then run in the triple-zeta basis, where each method gives its lowest. They all start from r²SCAN's orbitals, so they can miss a state that it puts higher or lacks, as where Hartree–Fock would part the two spins further, or slide into another of the same symmetry. No solution's stability was tested, so one may be a saddle point, and too high. For each free atom, up to eight within 2 eV were run in every method. A d-block atom was also run from every high-spin filling of its s and d orbitals, and of their hybrids. Under about 100 eV, Hartree–Fock then made a like search of its own for the pair, and gives the lower of its two results. MP2 and CCSD(T) weren't run on that search's states. Since r²SCAN doesn't keep Tc's d⁵s², every method, with MP2 and CCSD(T), was also run under about 15 eV from the free atoms' Hartree–Fock orbitals, with Tc in that state and any spins opposed, and gives its lowest result. The turning point of a head-on collision with that energy in the centre-of-mass frame, by interpolating each method's energies. MP2 and CCSD(T) freeze the inner shells of heavy pairs. Hartree–Fock has no correlation, so it's also tallied apart. Pairs of noble gases missed our check against 26 curves of 14 pairs, which were fitted to the scattering of fast beams between 1954 and 1974, and mostly come from one review (Leonas, Sov. Phys. Usp. 15, 266 (1973)). At the middles of those curves, from 0.4 to 78 eV, r²SCAN's closest approach is off by a mean 5.4% (the mark was 5%, the signed mean is +3.7% and the worst 13%), CCSD(T)'s by 5.4% and the ZBL formula's by 9.7%. In its changes between pairs, of a mean 0.61 Å, r²SCAN is off by 21% (the mark was a third), with the right sign in 219 of the 222 over 0.1 Å. Other pairs are unchecked."}], "members": [{"member": "H", "r²SCAN": -11.5, "LDA": -11.4, "PBE0": -11.5, "ωB97M-V": -11.5, "Hartree–Fock": -11.7, "MP2": -11.4, "CCSD(T)": -11.5}, {"member": "He", "r²SCAN": -7.9, "LDA": -8.1, "PBE0": -7.8, "ωB97M-V": -7.8, "Hartree–Fock": -7.9, "MP2": -7.7, "CCSD(T)": -7.8}, {"member": "Li", "r²SCAN": -5.8, "LDA": -6.3, "PBE0": -5.7, "ωB97M-V": -5.7, "Hartree–Fock": -5.4, "MP2": -5.6, "CCSD(T)": -5.7}, {"member": "Be", "r²SCAN": -6.5, "LDA": -6.9, "PBE0": -6.4, "ωB97M-V": -6.3, "Hartree–Fock": -6.2, "MP2": -6.3, "CCSD(T)": -6.3}, {"member": "B", "r²SCAN": -8.5, "LDA": -8.8, "PBE0": -8.4, "ωB97M-V": -8.3, "Hartree–Fock": -8.3, "MP2": -8.4, "CCSD(T)": -8.3}, {"member": "C", "r²SCAN": -9.7, "LDA": -10.1, "PBE0": -9.7, "ωB97M-V": -9.6, "Hartree–Fock": -9.4, "MP2": -9.6, "CCSD(T)": -9.6}, {"member": "N", "r²SCAN": -10.0, "LDA": -10.5, "PBE0": -10.0, "ωB97M-V": -9.9, "Hartree–Fock": -9.4, "MP2": -9.9, "CCSD(T)": -9.8}, {"member": "O", "r²SCAN": -10.3, "LDA": -10.8, "PBE0": -10.2, "ωB97M-V": -10.2, "Hartree–Fock": -9.6, "MP2": -10.2, "CCSD(T)": -10.1}, {"member": "F", "r²SCAN": -8.1, "LDA": -8.7, "PBE0": -8.1, "ωB97M-V": -8.0, "Hartree–Fock": -7.6, "MP2": -7.9, "CCSD(T)": -7.9}, {"member": "Ne", "r²SCAN": -5.0, "LDA": -5.5, "PBE0": -5.0, "ωB97M-V": -4.9, "Hartree–Fock": -4.6, "MP2": -4.9, "CCSD(T)": -4.9}, {"member": "Na", "r²SCAN": -4.6, "LDA": -5.0, "PBE0": -4.5, "ωB97M-V": -4.4, "Hartree–Fock": -4.2, "MP2": -4.4, "CCSD(T)": -4.4}, {"member": "Mg", "r²SCAN": -4.8, "LDA": -5.1, "PBE0": -4.7, "ωB97M-V": -4.6, "Hartree–Fock": -4.5, "MP2": -4.6, "CCSD(T)": -4.6}, {"member": "Al", "r²SCAN": -5.8, "LDA": -6.1, "PBE0": -5.7, "ωB97M-V": -5.5, "Hartree–Fock": -5.5, "MP2": -5.7, "CCSD(T)": -5.6}, {"member": "Si", "r²SCAN": -6.6, "LDA": -6.9, "PBE0": -6.5, "ωB97M-V": -6.5, "Hartree–Fock": -6.3, "MP2": -6.5, "CCSD(T)": -6.5}, {"member": "P", "r²SCAN": -7.3, "LDA": -7.7, "PBE0": -7.2, "ωB97M-V": -7.2, "Hartree–Fock": -6.9, "MP2": -7.2, "CCSD(T)": -7.2}, {"member": "S", "r²SCAN": -8.1, "LDA": -8.5, "PBE0": -8.0, "ωB97M-V": -7.9, "Hartree–Fock": -7.6, "MP2": -8.1, "CCSD(T)": -8.0}, {"member": "Cl", "r²SCAN": -7.3, "LDA": -7.7, "PBE0": -7.2, "ωB97M-V": -7.1, "Hartree–Fock": -6.8, "MP2": -7.2, "CCSD(T)": -7.1}, {"member": "Ar", "r²SCAN": -5.4, "LDA": -5.8, "PBE0": -5.3, "ωB97M-V": -5.2, "Hartree–Fock": -4.9, "MP2": -5.3, "CCSD(T)": -5.2}, {"member": "K", "r²SCAN": -5.0, "LDA": -5.4, "PBE0": -4.8, "ωB97M-V": -4.7, "Hartree–Fock": -4.1, "MP2": -4.7, "CCSD(T)": -4.6}, {"member": "Ca", "r²SCAN": -5.3, "LDA": -5.7, "PBE0": -5.1, "ωB97M-V": -4.9, "Hartree–Fock": -4.3, "MP2": -5.0, "CCSD(T)": -4.8}, {"member": "Sc", "r²SCAN": -6.2, "LDA": -6.5, "PBE0": -6.0, "ωB97M-V": -5.8, "Hartree–Fock": -5.2, "MP2": -5.9, "CCSD(T)": -5.7}, {"member": "Ti", "r²SCAN": -6.9, "LDA": -7.4, "PBE0": -6.8, "ωB97M-V": -6.6, "Hartree–Fock": -5.9, "MP2": -6.8, "CCSD(T)": -6.5}, {"member": "V", "r²SCAN": -7.3, "LDA": -7.8, "PBE0": -7.2, "ωB97M-V": -7.1, "Hartree–Fock": -6.2, "MP2": -7.3, "CCSD(T)": -7.0}, {"member": "Cr", "r²SCAN": -7.4, "LDA": -8.0, "PBE0": -7.3, "ωB97M-V": -7.3, "Hartree–Fock": -6.2, "MP2": -7.5, "CCSD(T)": -7.2}, {"member": "Mn", "r²SCAN": -7.9, "LDA": -8.6, "PBE0": -7.7, "ωB97M-V": -7.6, "Hartree–Fock": -6.2, "MP2": -8.1, "CCSD(T)": -7.5}, {"member": "Co", "r²SCAN": -9.0, "LDA": -9.5, "PBE0": -8.7, "ωB97M-V": -8.6, "Hartree–Fock": -7.6, "MP2": -8.8, "CCSD(T)": -8.6}, {"member": "Ni", "r²SCAN": -9.0, "LDA": -9.3, "PBE0": -8.8, "ωB97M-V": -8.7, "Hartree–Fock": -8.2, "MP2": -8.7, "CCSD(T)": -8.7}, {"member": "Zn", "r²SCAN": -7.7, "LDA": -7.9, "PBE0": -7.5, "ωB97M-V": -7.4, "Hartree–Fock": -7.3, "MP2": -7.6, "CCSD(T)": -7.5}, {"member": "Ga", "r²SCAN": -8.2, "LDA": -8.4, "PBE0": -8.1, "ωB97M-V": -8.0, "Hartree–Fock": -8.0, "MP2": -8.2, "CCSD(T)": -8.2}, {"member": "Ge", "r²SCAN": -8.6, "LDA": -8.8, "PBE0": -8.5, "ωB97M-V": -8.4, "Hartree–Fock": -8.3, "MP2": -8.6, "CCSD(T)": -8.6}, {"member": "As", "r²SCAN": -8.9, "LDA": -9.2, "PBE0": -8.8, "ωB97M-V": -8.7, "Hartree–Fock": -8.5, "MP2": -8.9, "CCSD(T)": -8.9}, {"member": "Se", "r²SCAN": -9.3, "LDA": -9.6, "PBE0": -9.2, "ωB97M-V": -9.1, "Hartree–Fock": -8.9, "MP2": -9.2, "CCSD(T)": -9.1}, {"member": "Br", "r²SCAN": -8.4, "LDA": -8.8, "PBE0": -8.4, "ωB97M-V": -8.2, "Hartree–Fock": -8.1, "MP2": -8.4, "CCSD(T)": -8.3}, {"member": "Kr", "r²SCAN": -6.7, "LDA": -7.1, "PBE0": -6.7, "ωB97M-V": -6.6, "Hartree–Fock": -6.4, "MP2": -6.8, "CCSD(T)": -6.7}, {"member": "Sr", "r²SCAN": -6.1, "LDA": -6.3, "PBE0": -5.9, "ωB97M-V": -5.7, "Hartree–Fock": -5.4, "MP2": -6.0, "CCSD(T)": -5.8}, {"member": "Y", "r²SCAN": -6.3, "LDA": -6.6, "PBE0": -6.2, "ωB97M-V": -6.1, "Hartree–Fock": -5.8, "MP2": -6.3, "CCSD(T)": -6.1}, {"member": "Zr", "r²SCAN": -6.6, "LDA": -7.0, "PBE0": -6.6, "ωB97M-V": -6.4, "Hartree–Fock": -6.1, "MP2": -6.7, "CCSD(T)": -6.5}, {"member": "Nb", "r²SCAN": -6.7, "LDA": -7.1, "PBE0": -6.6, "ωB97M-V": -6.6, "Hartree–Fock": -6.1, "MP2": -6.8, "CCSD(T)": -6.6}, {"member": "Mo", "r²SCAN": -6.6, "LDA": -7.1, "PBE0": -6.5, "ωB97M-V": -6.5, "Hartree–Fock": -5.7, "MP2": -6.6, "CCSD(T)": -6.4}, {"member": "Tc", "r²SCAN": -7.0, "LDA": -7.5, "PBE0": -7.0, "ωB97M-V": -6.9, "Hartree–Fock": -5.9, "MP2": -7.0, "CCSD(T)": -6.8}, {"member": "Ru", "r²SCAN": -7.3, "LDA": -7.8, "PBE0": -7.2, "ωB97M-V": -7.2, "Hartree–Fock": -6.4, "MP2": -7.5, "CCSD(T)": -7.2}, {"member": "Rh", "r²SCAN": -7.1, "LDA": -7.5, "PBE0": -7.0, "ωB97M-V": -6.9, "Hartree–Fock": -6.3, "MP2": -7.2, "CCSD(T)": -7.0}, {"member": "Pd", "r²SCAN": -6.2, "LDA": -6.5, "PBE0": -6.0, "ωB97M-V": -5.8, "Hartree–Fock": -5.5, "MP2": -6.1, "CCSD(T)": -6.1}, {"member": "Ag", "r²SCAN": -4.9, "LDA": -5.3, "PBE0": -4.8, "ωB97M-V": -4.7, "Hartree–Fock": -4.3, "MP2": -4.8, "CCSD(T)": -4.6}, {"member": "Cd", "r²SCAN": -4.2, "LDA": -4.5, "PBE0": -4.0, "ωB97M-V": -3.9, "Hartree–Fock": -3.6, "MP2": -4.1, "CCSD(T)": -3.9}, {"member": "In", "r²SCAN": -4.5, "LDA": -4.8, "PBE0": -4.4, "ωB97M-V": -4.3, "Hartree–Fock": -4.1, "MP2": -4.5, "CCSD(T)": -4.3}, {"member": "Sn", "r²SCAN": -4.8, "LDA": -5.1, "PBE0": -4.7, "ωB97M-V": -4.6, "Hartree–Fock": -4.3, "MP2": -4.8, "CCSD(T)": -4.7}, {"member": "Sb", "r²SCAN": -5.1, "LDA": -5.5, "PBE0": -5.0, "ωB97M-V": -4.9, "Hartree–Fock": -4.6, "MP2": -5.1, "CCSD(T)": -5.0}, {"member": "Te", "r²SCAN": -5.7, "LDA": -6.1, "PBE0": -5.6, "ωB97M-V": -5.5, "Hartree–Fock": -5.1, "MP2": -5.8, "CCSD(T)": -5.6}, {"member": "I", "r²SCAN": -5.2, "LDA": -5.5, "PBE0": -5.1, "ωB97M-V": -5.0, "Hartree–Fock": -4.7, "MP2": -5.2, "CCSD(T)": -5.1}, {"member": "Xe", "r²SCAN": -4.0, "LDA": -4.4, "PBE0": -3.9, "ωB97M-V": -3.8, "Hartree–Fock": -3.5, "MP2": -3.8, "CCSD(T)": -3.7}, {"member": "Cs", "r²SCAN": -4.0, "LDA": -4.4, "PBE0": -3.9, "ωB97M-V": -3.8, "Hartree–Fock": -3.2, "MP2": -3.7, "CCSD(T)": -3.6}, {"member": "Ba", "r²SCAN": -4.6, "LDA": -4.9, "PBE0": -4.4, "ωB97M-V": -4.2, "Hartree–Fock": -3.6, "MP2": -4.2, "CCSD(T)": -4.1}, {"member": "La", "r²SCAN": -5.4, "LDA": -5.8, "PBE0": -5.2, "ωB97M-V": -5.1, "Hartree–Fock": -4.2, "MP2": -5.1, "CCSD(T)": -4.9}, {"member": "Lu", "r²SCAN": -10.1, "LDA": -10.4, "PBE0": -10.0, "ωB97M-V": -9.8, "Hartree–Fock": -9.6, "MP2": -10.3, "CCSD(T)": -10.0}, {"member": "Hf", "r²SCAN": -10.1, "LDA": -10.4, "PBE0": -10.0, "ωB97M-V": -9.9, "Hartree–Fock": -9.7, "MP2": -10.3, "CCSD(T)": -10.0}, {"member": "Ta", "r²SCAN": -10.2, "LDA": -10.5, "PBE0": -10.1, "ωB97M-V": -9.9, "Hartree–Fock": -9.7, "MP2": -10.4, "CCSD(T)": -10.1}, {"member": "W", "r²SCAN": -9.8, "LDA": -10.3, "PBE0": -9.7, "ωB97M-V": -9.7, "Hartree–Fock": -9.1, "MP2": -10.1, "CCSD(T)": -9.9}, {"member": "Re", "r²SCAN": -9.8, "LDA": -10.2, "PBE0": -9.6, "ωB97M-V": -9.5, "Hartree–Fock": -8.8, "MP2": -9.4, "CCSD(T)": -9.3}, {"member": "Os", "r²SCAN": -10.0, "LDA": -10.4, "PBE0": -9.9, "ωB97M-V": -9.8, "Hartree–Fock": -9.1, "MP2": -9.9, "CCSD(T)": -9.7}, {"member": "Ir", "r²SCAN": -9.7, "LDA": -10.2, "PBE0": -9.6, "ωB97M-V": -9.5, "Hartree–Fock": -9.0, "MP2": -9.6, "CCSD(T)": -9.5}, {"member": "Pt", "r²SCAN": -9.0, "LDA": -9.4, "PBE0": -8.9, "ωB97M-V": -8.8, "Hartree–Fock": -8.3, "MP2": -8.9, "CCSD(T)": -8.8}, {"member": "Au", "r²SCAN": -7.7, "LDA": -8.0, "PBE0": -7.5, "ωB97M-V": -7.4, "Hartree–Fock": -7.0, "MP2": -7.5, "CCSD(T)": -7.4}, {"member": "Hg", "r²SCAN": -6.4, "LDA": -6.7, "PBE0": -6.3, "ωB97M-V": -6.2, "Hartree–Fock": -5.9, "MP2": -6.3, "CCSD(T)": -6.1}, {"member": "Tl", "r²SCAN": -6.3, "LDA": -6.6, "PBE0": -6.2, "ωB97M-V": -6.1, "Hartree–Fock": -5.9, "MP2": -6.3, "CCSD(T)": -6.2}, {"member": "Pb", "r²SCAN": -6.3, "LDA": -6.6, "PBE0": -6.2, "ωB97M-V": -6.1, "Hartree–Fock": -5.8, "MP2": -6.3, "CCSD(T)": -6.2}, {"member": "Bi", "r²SCAN": -6.3, "LDA": -6.7, "PBE0": -6.3, "ωB97M-V": -6.2, "Hartree–Fock": -5.8, "MP2": -6.4, "CCSD(T)": -6.3}], "agreement": {"margin": 0.5, "all methods but Hartree–Fock": {"on_each_member's_sign": {"agree": 67, "disagree": 0}, "on_each_pair's_order": {"agree": 1791, "disagree": 0, "too_close_to_tell": 420}}, "all methods": {"on_each_member's_sign": {"agree": 67, "disagree": 0}, "on_each_pair's_order": {"agree": 1714, "disagree": 6, "too_close_to_tell": 491}}, "LDA against r²SCAN": {"on_each_member's_sign": {"agree": 67, "disagree": 0}, "on_each_pair's_order": {"agree": 1840, "disagree": 0, "too_close_to_tell": 371}, "mean_difference": -0.373, "mean_absolute_difference_as_percent_of_the_mean_size": 5.3, "mean_absolute_difference_in_changes_between_members_as_percent_of_their_mean_size": 5.6}, "PBE0 against r²SCAN": {"on_each_member's_sign": {"agree": 67, "disagree": 0}, "on_each_pair's_order": {"agree": 1843, "disagree": 0, "too_close_to_tell": 368}, "mean_difference": 0.107, "mean_absolute_difference_as_percent_of_the_mean_size": 1.5, "mean_absolute_difference_in_changes_between_members_as_percent_of_their_mean_size": 2.9}, "ωB97M-V against r²SCAN": {"on_each_member's_sign": {"agree": 67, "disagree": 0}, "on_each_pair's_order": {"agree": 1837, "disagree": 0, "too_close_to_tell": 374}, "mean_difference": 0.207, "mean_absolute_difference_as_percent_of_the_mean_size": 2.9, "mean_absolute_difference_in_changes_between_members_as_percent_of_their_mean_size": 4.6}, "MP2 against r²SCAN": {"on_each_member's_sign": {"agree": 67, "disagree": 0}, "on_each_pair's_order": {"agree": 1819, "disagree": 0, "too_close_to_tell": 392}, "mean_difference": 0.0687, "mean_absolute_difference_as_percent_of_the_mean_size": 1.8, "mean_absolute_difference_in_changes_between_members_as_percent_of_their_mean_size": 7.7}, "CCSD(T) against r²SCAN": {"on_each_member's_sign": {"agree": 67, "disagree": 0}, "on_each_pair's_order": {"agree": 1818, "disagree": 0, "too_close_to_tell": 393}, "mean_difference": 0.196, "mean_absolute_difference_as_percent_of_the_mean_size": 2.8, "mean_absolute_difference_in_changes_between_members_as_percent_of_their_mean_size": 7.1}, "Hartree–Fock against r²SCAN": {"on_each_member's_sign": {"agree": 67, "disagree": 0}, "on_each_pair's_order": {"agree": 1747, "disagree": 2, "too_close_to_tell": 462}, "mean_difference": 0.607, "mean_absolute_difference_as_percent_of_the_mean_size": 8.6, "mean_absolute_difference_in_changes_between_members_as_percent_of_their_mean_size": 16.3}}}, {"quantity": "the closest approach at 1000 eV, in Å", "methods_and_checks": [{"for": ["H", "He", "Li", "Be", "B", "C", "N", "O", "F", "Ne", "Na", "Mg", "Al", "Si", "P", "S", "Cl", "Ar", "K", "Ca", "Sc", "Ti", "V", "Cr", "Mn", "Co", "Ni", "Zn", "Ga", "Ge", "As", "Se", "Br", "Kr", "Sr", "Y", "Zr", "Nb", "Mo", "Ru", "Rh", "Pd", "Ag", "Cd", "In", "Sn", "Sb", "Te", "I", "Xe", "Cs", "Ba", "La", "Lu", "Hf", "Ta", "W", "Re", "Os", "Ir", "Pt", "Au", "Hg", "Tl", "Pb", "Bi"], "about": "All-electron calculations in PySCF, spin-unrestricted, with scalar relativity (spin-free X2C), Gaussian nuclei, density fitting and no spin–orbit coupling. The basis is Dyall's uncontracted all-electron triple-zeta one, to which we added even-tempered diffuse functions, and d and f functions in its gaps. It has no counterpoise correction. Of the functionals, r²SCAN is the main one, and only ωB97M-V has a term for dispersion. At each distance r²SCAN searched the spins and the numbers of filled σ, π, δ and φ orbitals, in the like double-zeta basis, with real orbitals and the symmetry C2v. It moved one electron at a time, tried the neighbouring distances' configurations and orbitals, and tried opposite spins on the two atoms. The other methods ranked up to twelve of its configurations within 2 eV of its lowest, in that basis. Its own lowest few and each of theirs were then run in the triple-zeta basis, where each method gives its lowest. They all start from r²SCAN's orbitals, so they can miss a state that it puts higher or lacks, as where Hartree–Fock would part the two spins further, or slide into another of the same symmetry. No solution's stability was tested, so one may be a saddle point, and too high. For each free atom, up to eight within 2 eV were run in every method. A d-block atom was also run from every high-spin filling of its s and d orbitals, and of their hybrids. Under about 100 eV, Hartree–Fock then made a like search of its own for the pair, and gives the lower of its two results. MP2 and CCSD(T) weren't run on that search's states. The turning point of a head-on collision with that energy in the centre-of-mass frame, by interpolating each method's energies. MP2 and CCSD(T) freeze the inner shells of heavy pairs. Hartree–Fock has no correlation, so it's also tallied apart. Pairs of noble gases missed our check against 26 curves of 14 pairs, which were fitted to the scattering of fast beams between 1954 and 1974, and mostly come from one review (Leonas, Sov. Phys. Usp. 15, 266 (1973)). At the middles of those curves, from 0.4 to 78 eV, r²SCAN's closest approach is off by a mean 5.4% (the mark was 5%, the signed mean is +3.7% and the worst 13%), CCSD(T)'s by 5.4% and the ZBL formula's by 9.7%. In its changes between pairs, of a mean 0.61 Å, r²SCAN is off by 21% (the mark was a third), with the right sign in 219 of the 222 over 0.1 Å. Other pairs are unchecked."}, {"for": ["Tc"], "about": "All-electron calculations in PySCF, spin-unrestricted, with scalar relativity (spin-free X2C), Gaussian nuclei, density fitting and no spin–orbit coupling. The basis is Dyall's uncontracted all-electron triple-zeta one, to which we added even-tempered diffuse functions, and d and f functions in its gaps. It has no counterpoise correction. Of the functionals, r²SCAN is the main one, and only ωB97M-V has a term for dispersion. At each distance r²SCAN searched the spins and the numbers of filled σ, π, δ and φ orbitals, in the like double-zeta basis, with real orbitals and the symmetry C2v. It moved one electron at a time, tried the neighbouring distances' configurations and orbitals, and tried opposite spins on the two atoms. The other methods ranked up to twelve of its configurations within 2 eV of its lowest, in that basis. Its own lowest few and each of theirs were then run in the triple-zeta basis, where each method gives its lowest. They all start from r²SCAN's orbitals, so they can miss a state that it puts higher or lacks, as where Hartree–Fock would part the two spins further, or slide into another of the same symmetry. No solution's stability was tested, so one may be a saddle point, and too high. For each free atom, up to eight within 2 eV were run in every method. A d-block atom was also run from every high-spin filling of its s and d orbitals, and of their hybrids. Under about 100 eV, Hartree–Fock then made a like search of its own for the pair, and gives the lower of its two results. MP2 and CCSD(T) weren't run on that search's states. Since r²SCAN doesn't keep Tc's d⁵s², every method, with MP2 and CCSD(T), was also run under about 15 eV from the free atoms' Hartree–Fock orbitals, with Tc in that state and any spins opposed, and gives its lowest result. The turning point of a head-on collision with that energy in the centre-of-mass frame, by interpolating each method's energies. MP2 and CCSD(T) freeze the inner shells of heavy pairs. Hartree–Fock has no correlation, so it's also tallied apart. Pairs of noble gases missed our check against 26 curves of 14 pairs, which were fitted to the scattering of fast beams between 1954 and 1974, and mostly come from one review (Leonas, Sov. Phys. Usp. 15, 266 (1973)). At the middles of those curves, from 0.4 to 78 eV, r²SCAN's closest approach is off by a mean 5.4% (the mark was 5%, the signed mean is +3.7% and the worst 13%), CCSD(T)'s by 5.4% and the ZBL formula's by 9.7%. In its changes between pairs, of a mean 0.61 Å, r²SCAN is off by 21% (the mark was a third), with the right sign in 219 of the 222 over 0.1 Å. Other pairs are unchecked."}], "members": [{"member": "H", "r²SCAN": 0.161, "LDA": 0.161, "PBE0": 0.161, "ωB97M-V": 0.161, "Hartree–Fock": 0.161, "MP2": 0.161, "CCSD(T)": 0.161}, {"member": "He", "r²SCAN": 0.225, "LDA": 0.225, "PBE0": 0.225, "ωB97M-V": 0.225, "Hartree–Fock": 0.225, "MP2": 0.225, "CCSD(T)": 0.225}, {"member": "Li", "r²SCAN": 0.266, "LDA": 0.266, "PBE0": 0.266, "ωB97M-V": 0.266, "Hartree–Fock": 0.266, "MP2": 0.266, "CCSD(T)": 0.266}, {"member": "Be", "r²SCAN": 0.298, "LDA": 0.298, "PBE0": 0.298, "ωB97M-V": 0.298, "Hartree–Fock": 0.298, "MP2": 0.298, "CCSD(T)": 0.298}, {"member": "B", "r²SCAN": 0.327, "LDA": 0.327, "PBE0": 0.327, "ωB97M-V": 0.327, "Hartree–Fock": 0.327, "MP2": 0.327, "CCSD(T)": 0.327}, {"member": "C", "r²SCAN": 0.353, "LDA": 0.353, "PBE0": 0.353, "ωB97M-V": 0.353, "Hartree–Fock": 0.353, "MP2": 0.353, "CCSD(T)": 0.353}, {"member": "N", "r²SCAN": 0.376, "LDA": 0.375, "PBE0": 0.376, "ωB97M-V": 0.376, "Hartree–Fock": 0.376, "MP2": 0.376, "CCSD(T)": 0.376}, {"member": "O", "r²SCAN": 0.39, "LDA": 0.389, "PBE0": 0.39, "ωB97M-V": 0.39, "Hartree–Fock": 0.39, "MP2": 0.39, "CCSD(T)": 0.39}, {"member": "F", "r²SCAN": 0.403, "LDA": 0.402, "PBE0": 0.403, "ωB97M-V": 0.403, "Hartree–Fock": 0.403, "MP2": 0.403, "CCSD(T)": 0.403}, {"member": "Ne", "r²SCAN": 0.418, "LDA": 0.417, "PBE0": 0.418, "ωB97M-V": 0.418, "Hartree–Fock": 0.418, "MP2": 0.418, "CCSD(T)": 0.418}, {"member": "Na", "r²SCAN": 0.433, "LDA": 0.432, "PBE0": 0.432, "ωB97M-V": 0.433, "Hartree–Fock": 0.433, "MP2": 0.433, "CCSD(T)": 0.433}, {"member": "Mg", "r²SCAN": 0.446, "LDA": 0.445, "PBE0": 0.446, "ωB97M-V": 0.446, "Hartree–Fock": 0.446, "MP2": 0.446, "CCSD(T)": 0.446}, {"member": "Al", "r²SCAN": 0.457, "LDA": 0.456, "PBE0": 0.457, "ωB97M-V": 0.457, "Hartree–Fock": 0.457, "MP2": 0.457, "CCSD(T)": 0.457}, {"member": "Si", "r²SCAN": 0.466, "LDA": 0.465, "PBE0": 0.466, "ωB97M-V": 0.467, "Hartree–Fock": 0.467, "MP2": 0.467, "CCSD(T)": 0.467}, {"member": "P", "r²SCAN": 0.477, "LDA": 0.476, "PBE0": 0.477, "ωB97M-V": 0.477, "Hartree–Fock": 0.478, "MP2": 0.478, "CCSD(T)": 0.477}, {"member": "S", "r²SCAN": 0.488, "LDA": 0.487, "PBE0": 0.488, "ωB97M-V": 0.488, "Hartree–Fock": 0.488, "MP2": 0.488, "CCSD(T)": 0.488}, {"member": "Cl", "r²SCAN": 0.498, "LDA": 0.497, "PBE0": 0.498, "ωB97M-V": 0.498, "Hartree–Fock": 0.499, "MP2": 0.498, "CCSD(T)": 0.498}, {"member": "Ar", "r²SCAN": 0.507, "LDA": 0.506, "PBE0": 0.507, "ωB97M-V": 0.508, "Hartree–Fock": 0.508, "MP2": 0.508, "CCSD(T)": 0.508}, {"member": "K", "r²SCAN": 0.513, "LDA": 0.512, "PBE0": 0.513, "ωB97M-V": 0.514, "Hartree–Fock": 0.514, "MP2": 0.514, "CCSD(T)": 0.514}, {"member": "Ca", "r²SCAN": 0.517, "LDA": 0.516, "PBE0": 0.517, "ωB97M-V": 0.517, "Hartree–Fock": 0.517, "MP2": 0.517, "CCSD(T)": 0.517}, {"member": "Sc", "r²SCAN": 0.519, "LDA": 0.518, "PBE0": 0.518, "ωB97M-V": 0.519, "Hartree–Fock": 0.519, "MP2": 0.519, "CCSD(T)": 0.519}, {"member": "Ti", "r²SCAN": 0.521, "LDA": 0.52, "PBE0": 0.521, "ωB97M-V": 0.521, "Hartree–Fock": 0.521, "MP2": 0.521, "CCSD(T)": 0.521}, {"member": "V", "r²SCAN": 0.523, "LDA": 0.522, "PBE0": 0.523, "ωB97M-V": 0.523, "Hartree–Fock": 0.523, "MP2": 0.523, "CCSD(T)": 0.523}, {"member": "Cr", "r²SCAN": 0.525, "LDA": 0.525, "PBE0": 0.525, "ωB97M-V": 0.525, "Hartree–Fock": 0.525, "MP2": 0.525, "CCSD(T)": 0.525}, {"member": "Mn", "r²SCAN": 0.527, "LDA": 0.527, "PBE0": 0.527, "ωB97M-V": 0.528, "Hartree–Fock": 0.528, "MP2": 0.528, "CCSD(T)": 0.528}, {"member": "Co", "r²SCAN": 0.533, "LDA": 0.532, "PBE0": 0.533, "ωB97M-V": 0.533, "Hartree–Fock": 0.533}, {"member": "Ni", "r²SCAN": 0.538, "LDA": 0.537, "PBE0": 0.538, "ωB97M-V": 0.538, "Hartree–Fock": 0.537}, {"member": "Zn", "r²SCAN": 0.554, "LDA": 0.554, "PBE0": 0.554, "ωB97M-V": 0.554, "Hartree–Fock": 0.554}, {"member": "Ga", "r²SCAN": 0.562, "LDA": 0.561, "PBE0": 0.562, "ωB97M-V": 0.562, "Hartree–Fock": 0.562}, {"member": "Ge", "r²SCAN": 0.568, "LDA": 0.568, "PBE0": 0.569, "ωB97M-V": 0.569, "Hartree–Fock": 0.569}, {"member": "As", "r²SCAN": 0.575, "LDA": 0.574, "PBE0": 0.575, "ωB97M-V": 0.575, "Hartree–Fock": 0.575}, {"member": "Se", "r²SCAN": 0.581, "LDA": 0.58, "PBE0": 0.581, "ωB97M-V": 0.581, "Hartree–Fock": 0.582, "MP2": 0.582, "CCSD(T)": 0.582}, {"member": "Br", "r²SCAN": 0.588, "LDA": 0.587, "PBE0": 0.588, "ωB97M-V": 0.588, "Hartree–Fock": 0.588, "MP2": 0.589, "CCSD(T)": 0.589}, {"member": "Kr", "r²SCAN": 0.596, "LDA": 0.595, "PBE0": 0.596, "ωB97M-V": 0.596, "Hartree–Fock": 0.596, "MP2": 0.596, "CCSD(T)": 0.596}, {"member": "Sr", "r²SCAN": 0.605, "LDA": 0.604, "PBE0": 0.605, "ωB97M-V": 0.606, "Hartree–Fock": 0.606, "MP2": 0.606, "CCSD(T)": 0.606}, {"member": "Y", "r²SCAN": 0.607, "LDA": 0.606, "PBE0": 0.607, "ωB97M-V": 0.607, "Hartree–Fock": 0.608, "MP2": 0.607, "CCSD(T)": 0.607}, {"member": "Zr", "r²SCAN": 0.608, "LDA": 0.607, "PBE0": 0.607, "ωB97M-V": 0.608, "Hartree–Fock": 0.608, "MP2": 0.608, "CCSD(T)": 0.608}, {"member": "Nb", "r²SCAN": 0.608, "LDA": 0.607, "PBE0": 0.608, "ωB97M-V": 0.608, "Hartree–Fock": 0.609}, {"member": "Mo", "r²SCAN": 0.609, "LDA": 0.608, "PBE0": 0.609, "ωB97M-V": 0.609, "Hartree–Fock": 0.61, "MP2": 0.609, "CCSD(T)": 0.609}, {"member": "Tc", "r²SCAN": 0.61, "LDA": 0.609, "PBE0": 0.61, "ωB97M-V": 0.61, "Hartree–Fock": 0.61, "MP2": 0.61, "CCSD(T)": 0.61}, {"member": "Ru", "r²SCAN": 0.611, "LDA": 0.61, "PBE0": 0.611, "ωB97M-V": 0.611, "Hartree–Fock": 0.611, "MP2": 0.611, "CCSD(T)": 0.611}, {"member": "Rh", "r²SCAN": 0.613, "LDA": 0.612, "PBE0": 0.612, "ωB97M-V": 0.613, "Hartree–Fock": 0.613, "MP2": 0.612, "CCSD(T)": 0.612}, {"member": "Pd", "r²SCAN": 0.615, "LDA": 0.614, "PBE0": 0.615, "ωB97M-V": 0.615, "Hartree–Fock": 0.615, "MP2": 0.615, "CCSD(T)": 0.615}, {"member": "Ag", "r²SCAN": 0.619, "LDA": 0.618, "PBE0": 0.619, "ωB97M-V": 0.619, "Hartree–Fock": 0.619}, {"member": "Cd", "r²SCAN": 0.623, "LDA": 0.623, "PBE0": 0.623, "ωB97M-V": 0.624, "Hartree–Fock": 0.624}, {"member": "In", "r²SCAN": 0.627, "LDA": 0.626, "PBE0": 0.627, "ωB97M-V": 0.628, "Hartree–Fock": 0.628}, {"member": "Sn", "r²SCAN": 0.631, "LDA": 0.63, "PBE0": 0.631, "ωB97M-V": 0.631, "Hartree–Fock": 0.632}, {"member": "Sb", "r²SCAN": 0.636, "LDA": 0.634, "PBE0": 0.635, "ωB97M-V": 0.636, "Hartree–Fock": 0.636}, {"member": "Te", "r²SCAN": 0.64, "LDA": 0.639, "PBE0": 0.64, "ωB97M-V": 0.64, "Hartree–Fock": 0.641}, {"member": "I", "r²SCAN": 0.644, "LDA": 0.643, "PBE0": 0.644, "ωB97M-V": 0.645, "Hartree–Fock": 0.646}, {"member": "Xe", "r²SCAN": 0.648, "LDA": 0.647, "PBE0": 0.648, "ωB97M-V": 0.649, "Hartree–Fock": 0.65, "MP2": 0.65, "CCSD(T)": 0.65}, {"member": "Cs", "r²SCAN": 0.65, "LDA": 0.649, "PBE0": 0.65, "ωB97M-V": 0.65, "Hartree–Fock": 0.652, "MP2": 0.651, "CCSD(T)": 0.651}, {"member": "Ba", "r²SCAN": 0.651, "LDA": 0.649, "PBE0": 0.651, "ωB97M-V": 0.651, "Hartree–Fock": 0.652, "MP2": 0.652, "CCSD(T)": 0.652}, {"member": "La", "r²SCAN": 0.65, "LDA": 0.649, "PBE0": 0.65, "ωB97M-V": 0.65, "Hartree–Fock": 0.652, "MP2": 0.651, "CCSD(T)": 0.651}, {"member": "Lu", "r²SCAN": 0.65, "LDA": 0.649, "PBE0": 0.65, "ωB97M-V": 0.65, "Hartree–Fock": 0.65}, {"member": "Hf", "r²SCAN": 0.651, "LDA": 0.651, "PBE0": 0.652, "ωB97M-V": 0.652, "Hartree–Fock": 0.652}, {"member": "Ta", "r²SCAN": 0.653, "LDA": 0.652, "PBE0": 0.653, "ωB97M-V": 0.654, "Hartree–Fock": 0.653}, {"member": "W", "r²SCAN": 0.655, "LDA": 0.654, "PBE0": 0.655, "ωB97M-V": 0.655, "Hartree–Fock": 0.655}, {"member": "Re", "r²SCAN": 0.657, "LDA": 0.656, "PBE0": 0.657, "ωB97M-V": 0.657, "Hartree–Fock": 0.657}, {"member": "Os", "r²SCAN": 0.658, "LDA": 0.657, "PBE0": 0.658, "ωB97M-V": 0.658, "Hartree–Fock": 0.659}, {"member": "Ir", "r²SCAN": 0.66, "LDA": 0.66, "PBE0": 0.66, "ωB97M-V": 0.661, "Hartree–Fock": 0.66}, {"member": "Pt", "r²SCAN": 0.663, "LDA": 0.662, "PBE0": 0.663, "ωB97M-V": 0.663, "Hartree–Fock": 0.663}, {"member": "Au", "r²SCAN": 0.667, "LDA": 0.666, "PBE0": 0.667, "ωB97M-V": 0.667, "Hartree–Fock": 0.667}, {"member": "Hg", "r²SCAN": 0.671, "LDA": 0.67, "PBE0": 0.671, "ωB97M-V": 0.671, "Hartree–Fock": 0.671}, {"member": "Tl", "r²SCAN": 0.675, "LDA": 0.674, "PBE0": 0.675, "ωB97M-V": 0.675, "Hartree–Fock": 0.675}, {"member": "Pb", "r²SCAN": 0.678, "LDA": 0.677, "PBE0": 0.678, "ωB97M-V": 0.678, "Hartree–Fock": 0.679}, {"member": "Bi", "r²SCAN": 0.682, "LDA": 0.681, "PBE0": 0.682, "ωB97M-V": 0.683, "Hartree–Fock": 0.683}], "agreement": {"margin": 0.005, "all methods but Hartree–Fock": {"on_each_member's_sign": {"agree": 67, "disagree": 0}, "on_each_pair's_order": {"agree": 2114, "disagree": 0, "too_close_to_tell": 97}}, "all methods": {"on_each_member's_sign": {"agree": 67, "disagree": 0}, "on_each_pair's_order": {"agree": 2109, "disagree": 0, "too_close_to_tell": 102}}, "LDA against r²SCAN": {"on_each_member's_sign": {"agree": 67, "disagree": 0}, "on_each_pair's_order": {"agree": 2120, "disagree": 0, "too_close_to_tell": 91}, "mean_difference": -0.000836, "mean_absolute_difference_as_percent_of_the_mean_size": 0.2, "mean_absolute_difference_in_changes_between_members_as_percent_of_their_mean_size": 0.3}, "PBE0 against r²SCAN": {"on_each_member's_sign": {"agree": 67, "disagree": 0}, "on_each_pair's_order": {"agree": 2119, "disagree": 0, "too_close_to_tell": 92}, "mean_difference": -4.48e-05, "mean_absolute_difference_as_percent_of_the_mean_size": 0.0, "mean_absolute_difference_in_changes_between_members_as_percent_of_their_mean_size": 0.2}, "ωB97M-V against r²SCAN": {"on_each_member's_sign": {"agree": 67, "disagree": 0}, "on_each_pair's_order": {"agree": 2115, "disagree": 0, "too_close_to_tell": 96}, "mean_difference": 0.000209, "mean_absolute_difference_as_percent_of_the_mean_size": 0.0, "mean_absolute_difference_in_changes_between_members_as_percent_of_their_mean_size": 0.3}, "MP2 against r²SCAN": {"on_each_member's_sign": {"agree": 40, "disagree": 0}, "on_each_pair's_order": {"agree": 740, "disagree": 0, "too_close_to_tell": 40}, "mean_difference": 0.0003, "mean_absolute_difference_as_percent_of_the_mean_size": 0.1, "mean_absolute_difference_in_changes_between_members_as_percent_of_their_mean_size": 0.4}, "CCSD(T) against r²SCAN": {"on_each_member's_sign": {"agree": 40, "disagree": 0}, "on_each_pair's_order": {"agree": 740, "disagree": 0, "too_close_to_tell": 40}, "mean_difference": 0.000275, "mean_absolute_difference_as_percent_of_the_mean_size": 0.1, "mean_absolute_difference_in_changes_between_members_as_percent_of_their_mean_size": 0.4}, "Hartree–Fock against r²SCAN": {"on_each_member's_sign": {"agree": 67, "disagree": 0}, "on_each_pair's_order": {"agree": 2111, "disagree": 0, "too_close_to_tell": 100}, "mean_difference": 0.000418, "mean_absolute_difference_as_percent_of_the_mean_size": 0.1, "mean_absolute_difference_in_changes_between_members_as_percent_of_their_mean_size": 0.5}}}]}